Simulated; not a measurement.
{"formula": "BaCuScTe3", "space_group": "P2_1/m", "property": "spin–orbit splittings at the band edges", "method": {"name": "r²SCAN with spin–orbit coupling", "program": "dft", "known_error": "In our tests on 11 semiconductors with no atom heavier than tellurium, r²SCAN's split-off energies were typically 5% under the measured ones (in Carrier and Wei, arXiv:cond-mat/0403409), while its gaps are usually too narrow, and its spin splittings have had only one test against measurement (Sakano et al., arXiv:1205.3005)."}, "notes": ["The bands, and so the gap, were made self-consistent with spin–orbit coupling, with no atom moved.", "The crystal has an inversion, which with time reversal keeps every level twofold, so no band's spins are split.", "Coordinates of k are in the reciprocal axes of the conventional cell.", "The remaining notes are on the crystal's structure and ground state.", "r²SCAN+rVV10 puts Cu's and Ag's filled d levels too high, so such a compound's gap is typically 0.6 to 1.1 eV too narrow, and can close."], "caution": "Some of these results are doubtful; see the notes after them.", "structure": {"cell": {"a": 9.044, "b": 4.304, "c": 9.706, "beta": 106.3}, "sites": [["Ba", "2e", 0.3017, 0.25, 0.248], ["Cu", "2e", 0.4276, 0.25, 0.9193], ["Sc", "2e", 0.8244, 0.25, 0.3457], ["Te", "2e", 0.3888, 0.25, 0.6352], ["Te", "2e", 0.7284, 0.25, 0.0362], ["Te", "2e", 0.9548, 0.25, 0.6603]], "relaxed_in": "r²SCAN+rVV10", "starting_structure": "a calculated one from the Open Quantum Materials Database"}, "values": {"r²SCAN_gap_without_the_coupling_eV": 0.35, "r²SCAN_gap_with_the_coupling_eV": 0.25, "valence_top_at": "Γ", "conduction_bottom_at": "near k = (0, 0, 0.17)", "valence_spin_splitting_meV": 0, "valence_spin_splitting_coefficient_α_eV_Å": 0, "conduction_spin_splitting_meV": 0, "conduction_spin_splitting_coefficient_α_eV_Å": 0}, "ground_state": {"method": "r²SCAN+rVV10", "program": "dft", "energy_above_hull_meV_per_atom": 19, "magnetic_order": "none"}, "notes_on_the_results": {"notes": ["Without the coupling, the valence edge at Γ has three levels within 693 meV. With it, the second pair of levels there lies 329 meV lower than the first, and the third 853 meV lower. The closest fit to one threefold level has a split-off energy of 436 meV. That doesn't count as a value, since levels so far apart may be unrelated, and fit by chance.", "Without the coupling, the conduction edge isn't a threefold level that lies clear of the other bands, so it gets no split-off energy.", "The remaining notes are on the crystal's structure and ground state.", "The crystal's relaxation moved far from the starting structure.", "The crystal lies 19 meV per atom above another structure of this formula, one from OQMD in space group Cmcm."]}, "run_times": {"this_property": ["r²SCAN single point, 2 runs (12 atoms): 12 s (24 k-points) and 30 s (120 k-points) on 4 vCPUs (Intel Xeon).", "r²SCAN single point with band energies (12 atoms, 72 k-points, bands at 135 k-points): 27 s on 16 vCPUs (Intel Xeon).", "r²SCAN single point with band energies (12 atoms, 72 k-points, bands at 20 k-points): 26 s on 4 vCPUs (Intel Xeon).", "r²SCAN+SOC single point with band energies (12 atoms, 40 k-points, with a search for the band edges over many further k-points): 20 s on 16 vCPUs (Intel Xeon).", "Together these used 17 vCPU-minutes."]}}